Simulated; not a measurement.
{"formula": "AuSn4", "space_group": "Ccce", "property": "pair of antisites", "of": {"defect": "Au and Sn on each other's sites", "charge": 0}, "method": {"name": "r²SCAN supercell, relaxed in a fixed cell", "program": "dft", "known_error": "It wasn't checked against measurement; in seven tests a larger cell changed it by up to 0.34 eV, and may change it by more where the two atoms aren't neighbours or leave their sites."}, "notes": ["Two nearby atoms of unlike elements, from among Au and Sn, were exchanged in a supercell of 60 atoms that repeats every 11.9 Å, and all atoms were relaxed in the fixed cell.", "The values leave out spin–orbit coupling.", "The remaining notes are on the crystal's structure and ground state.", "r²SCAN puts grey tin, the reference for Sn, about 0.1 eV per atom too far below white tin, the metal (against the real difference in Mehl et al., arXiv:2010.07168). So a metal's formation energy can be about 0.1 eV too high for each Sn atom, as our fit to measured intermetallics also finds, with a wide scatter. That changes its energy above the hull only where elemental Sn is a competing phase."], "values": {"energy_to_exchange_two_nearby_atoms_eV": 0.82}, "structure": {"origin_choice": 2, "cell": {"a": 6.577, "b": 11.853, "c": 6.538}, "sites": [["Au", "4a", 0, 0.25, 0.25], ["Sn", "16i", 0.1647, 0.1194, 0.5852]], "relaxed_in": "r²SCAN", "starting_structure": "a measured one from the Crystallography Open Database"}, "ground_state": {"method": "r²SCAN", "program": "dft", "energy_above_hull_meV_per_atom": 85, "magnetic_order": "none"}, "notes_on_the_results": {"notes": ["The pair is Au–Sn (2.89 Å), whose exchange takes 0.82 eV.", "The mean distance to the atoms that were nearest to each site goes from 2.90 to 3.08 Å with Sn on Au's site (7 Sn and 1 Au, which end at 2.92 to 3.20 Å) and from 2.97 to 2.87 Å with Au on Sn's site (3 Sn and 1 Au). The only distance that shortens by 0.4 Å or more, to under 3.6 Å, is Au–Sn, from 3.46 to 2.98 Å.", "The final run's finer k-points raised the swap's energy by 0.09 eV, which is included. A learned potential (PET-OMat) gave DFT its first guess, and found no other low minimum by pushing the atoms around this pair, leaving aside any in which it goes back.", "The remaining notes are on the crystal's structure and ground state.", "The crystal's relaxation began in space group Aea2 with 10 atoms in the primitive cell, and ended within 0.03 Å of the higher symmetry of space group Ccce."]}, "run_times": {"this_property": ["The learned potential PET-OMat, relaxations of a supercell with an antisite pair (60 atoms, 1 defect position): 53 s on 16 vCPUs (AMD EPYC).", "r²SCAN relaxation in a fixed cell, 2 runs (60 atoms, 16 k-points): 1.7 min (4 steps) and 2.2 min (5 steps) on 16 vCPUs (AMD EPYC).", "r²SCAN single point, 2 runs: 14 s (10 atoms, 750 k-points) and 9.8 min (60 atoms, 5×5×5 k-mesh) on 16 vCPUs (AMD EPYC).", "r²SCAN single point (10 atoms, 96 k-points): 12 s on 4 vCPUs (AMD EPYC).", "Together these used 4.0 vCPU-hours.", "Its runs, timed or not, include those on the perfect crystal."]}}